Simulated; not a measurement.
{"formula": "Ca3Au5Ga6", "space_group": "Pmmn", "property": "relaxed structure and formation energy", "method": {"name": "r²SCAN", "program": "our DFT code", "known_error": "On alloys and other crystals with few anions or none in our tests, it missed measured formation enthalpies by 0.05 eV per atom and volumes by 1.5% on average. Its competing phases and elements may have used any of our builds. Put on one zero, their energies agreed within 0.13 meV per atom in nine of ten, but about one magnetic run in fifty ended in another state."}, "notes": ["The values with spin–orbit coupling rest on a further run, with no atom moved. All the others leave it out. In our tests on six compounds, our DFT code and VASP differed by 0.01 eV per atom on average in the coupling's effect on the formation energy.", "The hull is built from a list of measured and predicted phases of these elements, in the same method. Most of those were relaxed by a learned potential and then loosely by DFT, which in a few left the potential's cell as it was.", "In our tests the cohesive energies of 22 transition metals missed by 0.4 eV per atom on average, and a compound carries its elements' errors in proportion.", "The states at the Fermi level are averaged over about 0.1 eV.", "A label such as Ca1 counts that element's sites, in the structure's order.", "The formation energy is relative to fcc Ca, fcc Au and α-Ga.", "Our list of phases has no other structure of this formula, so none was compared."], "values": {"formation_energy_eV_per_atom": -0.61, "energy_above_hull_meV_per_atom": 6, "cohesive_energy_eV_per_atom": 3.5, "band_gap_eV": 0.0, "states_at_fermi_level_per_eV_per_atom": 0.35, "unenhanced_sommerfeld_coefficient_mJ_per_K2_per_mol_of_atoms": 0.83, "density_g_per_cm3": 9.27, "volume_Å3_per_atom": 19.5, "magnetic_order": "none", "formation_energy_with_spin_orbit_eV_per_atom": -0.629, "band_gap_with_spin_orbit_eV": 0.0, "states_at_fermi_level_with_spin_orbit_per_eV_per_atom": 0.35, "dimensions_of_bonding": 3, "is_polar": false, "nearest_neighbours_Å": {"Au–Ga": 2.62, "Ca–Ga": 3.09, "Ca–Au": 3.1}, "neighbours": {"Ca1": "6 Au (2 at 3.12 and 4 at 3.19 Å) and 8 Ga (2 at 3.27, 4 at 3.49 and 2 at 3.55 Å)", "Ca2": "8 Ga at 3.09 to 3.38 Å and 6 Au (2 at 3.10, 2 at 3.20 and 2 at 3.36 Å)", "Au1": "6 Ga (2 at 2.69, 2 at 2.71 and 2 at 3.11 Å), 2 Au at 2.99 Å and 4 Ca at 3.36 Å [distorted cuboctahedron]", "Au2": "5 Ga (2 at 2.62, 2 at 2.69 and 1 at 2.70 Å), 2 Au at 2.99 and 3.08 Å and 3 Ca (1 at 3.12 and 2 at 3.20 Å)", "Au3": "5 Ga (4 at 2.62 and 1 at 2.72 Å) and 4 Ca (2 at 3.10 and 2 at 3.19 Å)", "Ga1": "6 Au (4 at 2.69 and 2 at 3.11 Å), 2 Ga at 2.79 Å and 2 Ca at 3.09 Å", "Ga2": "4 Au (2 at 2.62 and 2 at 2.71 Å), 4 Ga at 2.95 Å and 4 Ca (2 at 3.25 and 2 at 3.55 Å)", "Ga3": "4 Au (2 at 2.62, 1 at 2.69 and 1 at 2.72 Å), 2 Ga at 2.95 Å and 4 Ca (2 at 3.18, 1 at 3.23 and 1 at 3.27 Å)", "Ga4": "4 Au (3 at 2.62 and 1 at 2.70 Å), 1 Ga at 2.79 Å and 5 Ca (2 at 3.12, 1 at 3.38 and 2 at 3.49 Å) [2 more Ga at 3.42 Å]"}, "shortest_distances_of_other_pairs_Å": {"Ca–Ca": 3.95}, "lowest_mixture_of_other_formulas": [{"formula": "CaAu2Ga2", "space_group": "P4/nmm", "share_of_atoms": 0.446, "formation_energy_eV_per_atom": -0.605, "structure_is_by_analogy": true}, {"formula": "Ca2Au3Ga5", "space_group": "Ibam", "share_of_atoms": 0.357, "formation_energy_eV_per_atom": -0.584, "structure_is_from": "Alexandria"}, {"formula": "Ca3Au4Ga4", "space_group": "Immm", "share_of_atoms": 0.196, "formation_energy_eV_per_atom": -0.697, "structure_is_from": "Alexandria"}], "energy_above_that_mixture_meV_per_atom": 6}, "structure": {"origin_choice": 2, "cell": {"a": 4.351, "b": 12.932, "c": 9.704}, "sites": [["Ca", "2a", 0.25, 0.25, 0.2468], ["Ca", "4e", 0.25, 0.5552, 0.2523], ["Au", "2a", 0.25, 0.25, 0.7033], ["Au", "4e", 0.25, 0.1308, 0.9668], ["Au", "4e", 0.25, 0.5931, 0.6352], ["Ga", "2b", 0.25, 0.75, 0.0673], ["Ga", "2b", 0.25, 0.75, 0.4636], ["Ga", "4e", 0.25, 0.0972, 0.5157], ["Ga", "4e", 0.25, 0.5723, 0.9042]], "relaxed_in": "r²SCAN", "before_relaxation": {"source": "a calculated one from the Alexandria database", "space_group": "Pmmn", "origin_choice": 2, "cell": {"a": 4.351, "b": 13.041, "c": 9.981}, "sites": [["Ca", "2a", 0.25, 0.25, 0.2451], ["Ca", "4e", 0.25, 0.5549, 0.2538], ["Au", "2a", 0.25, 0.25, 0.7041], ["Au", "4e", 0.25, 0.1315, 0.9661], ["Au", "4e", 0.25, 0.5947, 0.6406], ["Ga", "2b", 0.25, 0.75, 0.0775], ["Ga", "2b", 0.25, 0.75, 0.4649], ["Ga", "4e", 0.25, 0.0973, 0.5163], ["Ga", "4e", 0.25, 0.5721, 0.9045]]}}, "notes_on_the_results": {"notes": ["DFT reaches this structure both by itself and after a learned potential has taken the relaxation's first steps. No distortion of lower symmetry was looked for, except any that an order of spins or orbitals brings, so the crystal may be unstable against one.", "No lower state came from starting with parallel spins."]}, "run_times": {"relaxation_and_ground_state": ["The learned potential PET-MAD, first guess at the structure, which DFT may not use (28 atoms): 10 s on 4 vCPUs (AMD EPYC).", "Our DFT code, r²SCAN single point, 2 runs (28 atoms, spin-polarised): 60 s (16 k-points) and 74 s (20 k-points) on 4 vCPUs (Intel Xeon).", "Our DFT code, r²SCAN single point, 4 runs (28 atoms): from 22 s (72 k-points, light settings) to 62 s (162 k-points) on 16 vCPUs (Intel Xeon), summing to 2.6 min.", "Our DFT code, r²SCAN relaxation, 3 runs (28 atoms): from 32 s (24 k-points, 5 steps) to 62 s (162 k-points, 4 steps) on 16 vCPUs (Intel Xeon), summing to 2.6 min.", "Our DFT code, r²SCAN single point with band energies (28 atoms, 84 k-points, bands at 102 k-points): 1.8 min on 16 vCPUs (Intel Xeon).", "Our DFT code, r²SCAN single point with density of states (28 atoms, 63 k-points, 504-point k-mesh for the density of states): 64 s on 16 vCPUs (Intel Xeon).", "Our DFT code, r²SCAN+SOC single point with density of states (28 atoms, 63 k-points, 504-point k-mesh for the density of states): 4.4 min on 16 vCPUs (Intel Xeon).", "Together these used 3.5 vCPU-hours."]}}